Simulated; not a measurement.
{"formula": "PrZnPO", "space_group": "R-3m", "property": "Bader charges", "method": {"name": "r²SCAN, with Bader's analysis of the density", "program": "our DFT code", "known_error": "In our tests on ten compounds of lanthanides with 4f in the core, our DFT code's charge on the lanthanide was 0.03 to 0.08 e higher than VASP's, and no other element's differed by more."}, "notes": ["A Bader charge is not an oxidation state: in a salt it's usually smaller, and in an alloy it also counts how the atoms share the space.", "Our own script averages the atoms' charges, and gives any maximum of the density on a bond between two like atoms of a non-metal or metalloid to those atoms.", "The remaining notes are on the crystal's structure and ground state.", "Pr is calculated as trivalent, with its 4f electrons held in the core, so their moment and levels are left out. Its PAW file is pslibrary's, regenerated with an added f projector that was set by agreement with VASP.", "Pr's filled 4f level can really lie above the anions' bands, and narrow the gap greatly.", "The gap in r²SCAN is typically 20 to 30% too narrow, by our tests."], "caution": "The crystal's structure or ground state is in some doubt; see the notes after the results.", "values": {"mean_charges_e": {"Pr": 2.07, "Zn": 0.66, "P": -1.31, "O": -1.41}, "mean_basin_volumes_Å3": {"Pr": 18.4, "Zn": 13.6, "P": 25.4, "O": 15.1}}, "structure": {"cell": {"a": 4.004, "c": 31.35}, "sites": [["Pr", "6c", 0, 0, 0.1182], ["Zn", "6c", 0, 0, 0.304], ["P", "6c", 0, 0, 0.3847], ["O", "6c", 0, 0, 0.195]], "relaxed_in": "r²SCAN", "starting_structure": "a calculated one from the Materials Project"}, "ground_state": {"method": "r²SCAN", "program": "our DFT code", "energy_above_hull_meV_per_atom": 0, "magnetic_order_without_4f_moments": "none"}, "notes_on_the_results": {"notes": ["The remaining notes are on the crystal's structure and ground state.", "Learned potentials relaxed some other structures of this formula and put them higher, and DFT didn't calculate them, so one may still be lower."]}, "run_times": {"this_property": ["Our DFT code, r²SCAN single point with Bader charges (8 atoms, 338 k-points): 13 s on 4 vCPUs (AMD EPYC)."]}}